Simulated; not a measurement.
{"fragment": "cyclo[CH2CH2CH2CH2CH2CH]", "formula": "C6H11", "face": "C49-TiSi₂(021)", "about": "Part of a network of reactions for the thermal atomic layer deposition of TiSi2 on itself. The slab was cut from the crystal at rev-vdW-DF2's lattice (a = 3.537, b = 13.585, c = 3.572 Å), and is 8.6 Å thick, with its lowest 56% of atoms held and Si outermost. In rev-vdW-DF2 it had the lowest surface energy, by only 0.1%, of 34 endings of 9 low-index faces that aren't polar, each in its smallest cell, at chemical potentials midway between those of the film's equilibria with its two neighbouring solids. In rev-vdW-DF2's tests of this slab with Cl, CO and an adatom, a finer k-mesh than the energies' moved an energy of adsorption by up to 0.010 eV (0.7%), a wider cell (where the site was the same) by 0.01 eV (0.8%), and more held layers by 0.04 eV (3.3%), where the percentages are of those energies' mean size. By rev-vdW-DF2's static energies this ending would take up more Si even at the film's Si-poor limit, so a lone fragment here binds to a face that would probably be partly covered. The solid TiSi2 of a cycle's reactions is the usual form, against which this one's static energy is -0.015 eV an atom in rev-vdW-DF2. The film is taken to be this form of the crystal, though it may grow in another, or be amorphous.", "method": "Plane-wave PAW DFT. rev-vdW-DF2 made the structures and vibrations, from starts that learned potentials proposed, and r²SCAN+rVV10, optB88-vdW and RPBE are single points on those structures. optB88-vdW is close kin to rev-vdW-DF2, so their agreement shows little, and RPBE has no dispersion, so it binds large fragments too weakly. A star marks what is adsorbed. Each fragment is alone in its cell on a clean face, where a film that grows is crowded and rough. Energies are electronic, with no zero-point energy unless they say so. The slab is Ti30Si60, with its lowest 50 atoms held, in a cell of 1.36 nm² by 27.5 Å, with a dipole correction. Its k-mesh is 2×2 shifted for structures and 3×3 for energies, which are extrapolated from a Gaussian smearing of 0.2 eV. Each energy had a search for lower electronic states. rev-vdW-DF2's also tested for a magnet, and the other methods have spin only where it found one. Free molecules and solids were relaxed in rev-vdW-DF2 too, in cells and meshes of their own, and each method has one cutoff for them and the slab. Atoms count as bonded within 1.22 times the sum of their covalent radii plus 0.1 Å, and hollows of different stacking aren't told apart. Wavenumbers are with the slab held still, so by the reduced mass the stretch of a bond to one of its atoms is too low, by up to about half where that atom is much the lighter.", "search": "The learned potential PET-MAD relaxed 112 starts, which were made by docking it at random sites. It then tried 96 changes to the lowest. Another learned potential relaxed 144 more starts. DFT relaxed 5 of the proposed structures.", "known_errors": ["Against 9 binding energies of H, O and small molecules on Ru, Rh and Ir, derived from measurements, the mean absolute error was 0.33 eV (29% of the mean size) in rev-vdW-DF2, 0.49 (43%) in r²SCAN+rVV10, 0.33 (29%) in optB88-vdW and 0.29 (25%) in RPBE. In rev-vdW-DF2, all of them were too strong. RPBE's error is mostly that of NH₃ and two alkanes, which it binds too weakly or not at all. In rev-vdW-DF2, 7 differences between them of over 0.2 eV (0.61 on average) were 25% off, and 100% had the right sign. So rev-vdW-DF2 missed our pass mark (0.2 eV and 25%, with differences under 50% off and 85% right in sign). Trends between faces are barely tested. No measured case had a halogen, a precursor or a large ligand, or was on Mo or a compound.", "A random 75 early fragments were searched again, about three times as hard and from another seed. In rev-vdW-DF2 that found a state over 0.1 eV lower (3% of a mean formation energy) in 6 of them, by at most 0.8 eV. The larger ones among them had had about 50 to 65 starts on PET-MAD, where later ones have 112."], "first_starts_that_became_something_else_on_PET-MAD": {"cyclo[CH2CH2CH2CH2CHCH]* + H*": 2}, "formation_energy_eV": {"reaction": "6 CH4(g) → cyclo[CH2CH2CH2CH2CH2CH]* + 6.5 H2(g)", "rev-vdW-DF2": 3.38, "r²SCAN+rVV10": 3.87, "optB88-vdW": 3.36, "RPBE": 5.39, "range": "2.03 eV, 51% of their mean size (0.51 eV without RPBE)", "signs": "agree"}, "in_rev-vdW-DF2": {"bonded": "C to 1 Si; H to 1 Ti", "bonds_to_the_slab_Å": {"C1–Si(s)": [1.96], "H2–Ti(s)": [2.1]}, "own_bonds_Å": {"C1–C3": 1.54, "C3–C6": 1.53, "C6–C9": 1.53, "C9–C12": 1.53, "C1–C15": 1.54, "C12–C15": 1.53}, "bader_charge_e": -0.65, "bader_charges_e": {"C1": -0.62, "C3": 0.03, "C6": 0.04, "C9": 0.05, "C12": 0.04, "C15": 0.03}, "work_function_eV": {"clean": 4.95, "with_it": 4.49}, "d_band_centre_of_the_bonded_atoms_when_clean_eV": 1.01, "largest_move_of_a_slab_atom_Å": 0.13, "poses_and_their_eV_above_it_on_the_structures_mesh": [["C to 1 Si; H to 1 Ti", 0.0], ["C to 1 Si", 0.0]], "structure_Å": "C1 0.00 0.00 1.30; H2 0.71 0.84 1.02; C3 -1.07 0.67 2.18; H4 -0.54 1.27 2.95; H5 -1.68 1.38 1.60; C6 -1.96 -0.37 2.86; H7 -2.71 0.15 3.50; H8 -2.54 -0.91 2.09; C9 -1.15 -1.36 3.69; H10 -0.69 -0.83 4.55; H11 -1.81 -2.14 4.12; C12 -0.04 -2.01 2.85; H13 0.59 -2.66 3.48; H14 -0.49 -2.66 2.08; C15 0.83 -0.95 2.17; H16 1.63 -1.43 1.58; H17 1.34 -0.34 2.94; Si(s) -0.72 -0.83 -0.33; Ti(s) 1.04 1.20 -1.02"}, "run_times": ["a search for a fragment's poses with the learned potential PET-MAD (107 atoms): 959 s on 16 vCPUs (AMD EPYC).", "relaxations with a learned potential, and not DFT (107 atoms): 28 s on one shared H100.", "rev-vdW-DF2 relaxation of a slab, 6 runs (90 to 107 atoms): 52 to 410 s each on 16 vCPUs (AMD EPYC, Intel Xeon).", "rev-vdW-DF2 single point on a slab, with a search for lower electronic states, 3 runs (90 to 107 atoms): 22 to 625 s each on 16 vCPUs (AMD EPYC, Intel Xeon).", "r²SCAN+rVV10 single point on a slab, with a search for lower electronic states, 2 runs (90 to 107 atoms): 124 to 263 s each on 16 vCPUs (AMD EPYC).", "optB88-vdW single point on a slab, with a search for lower electronic states, 2 runs (90 to 107 atoms): 68 to 112 s each on 16 vCPUs (Intel Xeon).", "RPBE single point on a slab, with a search for lower electronic states, 2 runs (90 to 107 atoms): 38 to 61 s each on 16 vCPUs (AMD EPYC).", "rev-vdW-DF2 force constants of an adsorbate by finite differences in the DFT code, 3 runs (107 atoms): 877 to 2,106 s each on 16 vCPUs (AMD EPYC, Intel Xeon)."]}